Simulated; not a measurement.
{"formula": "BaRh", "space_group": "R-3m", "property": "magnetocrystalline anisotropy and orbital moments", "method": {"name": "r²SCAN with spin–orbit coupling, in the projected form, by second variation, summed by tetrahedra", "program": "dft", "known_error": "On 20 ferromagnetic metals in our tests, given their measured structures and orders, it had the measured easy direction for 16 and the anisotropy constant within a factor of two for 10, but another order can reverse its sign. r²SCAN has no unique form for spins that can tilt. On 60 random magnets with small cells, in the DFT code but with smearing, older PAW data and coarser k-meshes, the spin–orbit part in its multicollinear form, which we trust less, differed from the projected form's by a median of 21%, and had the other sign for 6. In the projected form, second variation came within 10% of self-consistent runs for 56 of the 58 of those that had both."}, "notes": ["The anisotropy is for 0 K, and includes the dipolar energy. We haven't tested the orbital moments against measurements.", "The remaining notes are on the crystal's structure and ground state.", "r²SCAN+rVV10 can give a metal moments that are too large, or that the real one lacks, and can choose the wrong order."], "caution": "The crystal's structure or ground state is in some doubt; see the notes after the results.", "structure": {"cell": {"a": 4.386, "c": 25.394}, "sites": [["Ba", "6c", 0, 0, 0.0817], ["Rh", "6c", 0, 0, 0.3332]], "relaxed_in": "r²SCAN+rVV10", "starting_structure": "a calculated one from the Alexandria database"}, "values": {"anisotropy_constant_MJ_per_m3": 1.7, "anisotropy_energy_meV_per_magnetic_atom": 0.75, "easy_axis": "c", "direction_is_clear_of_the_k_point_error": true, "spin_magnetisation_T": 0.12, "orbital_moments_μB": {"spins along c": {"Ba": 0.002, "Rh": 0.062}, "spins along a": {"Ba": 0.002, "Rh": 0.066}}}, "ground_state": {"method": "r²SCAN+rVV10", "program": "dft", "energy_above_hull_meV_per_atom": 11, "magnetic_order": "ferromagnetic"}, "notes_on_the_results": {"notes": ["Spin–orbit coupling is added to the collinear state by second variation. In r²SCAN the spin moments within atomic spheres are Rh 0.52 μB.", "The easy axis is c. Spins at right angles to it, along a, cost 0.75 meV per magnetic atom more, so K = 1.70 MJ/m³, to within about 0.04 from the k-points and how they are summed.", "In meV per magnetic atom, the energy along a less that along c is made of +0.76 from spin–orbit coupling in second variation with smearing, −0.01 from removing the smearing and +0.00 from the dipolar fields between the atoms (without a sample's shape). Half the change in each element's spin–orbit energy is Ba +0.12, Rh +0.63. That splits what two elements cause together equally between them, and would add up to the first part if second order were exact.", "Orbital moments are means over a site's atoms, projected on orthogonalised (Löwdin) atomic orbitals, in second variation, and positive where parallel to the atom's spin.", "The anisotropy field 2|K|/M would be 34.4 T and the hardness 11.78, but no field, magnetic hardness or energy product is given as a value where μ₀M is under 0.2 T.", "The dipolar part is summed over the spin density of the run without spin–orbit coupling. It leaves out each atom's field on itself, taking an atom to be all the points that lie nearest to it.", "In its projected form, r²SCAN sees the spin density only along the direction that is being tested, so a tilt of the spins away from that direction has no exchange field.", "The finest k-mesh has 3,136 points. The directions' energies are summed on it by tetrahedra, which have no smearing but converge more slowly with the k-mesh. The density, the spin and orbital moments and the elements' shares have a Gaussian smearing of 0.1 eV. The PAW data and the cutoff, of 495 eV, are the defaults of the DFT code.", "The remaining notes are on the crystal's structure and ground state.", "The ground state leaves out spin–orbit coupling, which is strong on Rh, and can change or remove the moments, and with them the order and any gap."]}, "run_times": {"this_property": ["r²SCAN single point (4 atoms, 392 k-points, spin-polarised): 16 s on 4 vCPUs (Intel Xeon).", "NumPy and SciPy, dipolar sum over the spin density: 2 s on 4 vCPUs (Intel Xeon).", "r²SCAN single point with force-theorem magnetic anisotropy, continued from the converged state, 2 runs (4 atoms, 392 k-points, spin-polarised): 36 s and 1.8 min (3,136-point k-mesh for the non-self-consistent bands) on 4 vCPUs (Intel Xeon).", "Together these used 11 vCPU-minutes."]}}